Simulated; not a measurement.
{"formula": "Ca3Pd4Zn2", "space_group": "C2/m", "property": "relaxed structure and formation energy", "method": {"name": "r²SCAN", "program": "dft", "known_error": "On alloys and other crystals with few anions or none in our tests, it missed measured formation enthalpies by 0.05 eV per atom and volumes by 1.5% on average. Its competing phases and elements may have used any of our builds. Put on one zero, their energies agreed within 0.13 meV per atom in nine of ten, but about one magnetic run in fifty ended in another state."}, "notes": ["A learned potential took the relaxation's first steps, and DFT finished it. No distortion of lower symmetry was looked for, except any that an order of spins or orbitals brings, so the crystal may be unstable against one.", "The hull is built from a list of measured and predicted phases of these elements, in the same method. Most of those were relaxed by a learned potential and then loosely by DFT, which in a few left the potential's cell as it was.", "In our tests the cohesive energies of 22 transition metals missed by 0.4 eV per atom on average, and a compound carries its elements' errors in proportion.", "The states at the Fermi level are averaged over about 0.1 eV.", "A label such as Ca1 counts that element's sites, in the structure's order.", "The formation energy is relative to fcc Ca, fcc Pd (ferromagnetic in r²SCAN, unlike the real metal; the moments lower that metal by about 10 meV per Pd atom) and hcp Zn.", "Our list of phases has no other structure of this formula, so none was compared."], "structure": {"cell": {"a": 10.273, "b": 4.293, "c": 8.586, "beta": 99.28}, "sites": [["Ca", "2a", 0, 0, 0], ["Ca", "4i", 0.3784, 0, 0.6171], ["Pd", "4i", 0.0909, 0, 0.6363], ["Pd", "4i", 0.2751, 0, 0.9123], ["Zn", "4i", 0.3173, 0, 0.2212]], "relaxed_in": "r²SCAN", "before_relaxation": {"source": "a calculated one from the Alexandria database", "space_group": "C2/m", "cell": {"a": 10.319, "b": 4.335, "c": 8.683, "beta": 99.33}, "sites": [["Ca", "2a", 0, 0, 0], ["Ca", "4i", 0.3781, 0, 0.6165], ["Pd", "4i", 0.0903, 0, 0.6359], ["Pd", "4i", 0.2774, 0, 0.9122], ["Zn", "4i", 0.3162, 0, 0.2218]]}}, "values": {"formation_energy_eV_per_atom": -0.668, "energy_above_hull_meV_per_atom": 37, "cohesive_energy_eV_per_atom": 3.51, "band_gap_eV": 0.0, "states_at_fermi_level_per_eV_per_atom": 0.37, "unenhanced_sommerfeld_coefficient_mJ_per_K2_per_mol_of_atoms": 0.87, "density_g_per_cm3": 6.01, "volume_Å3_per_atom": 20.76, "magnetic_order": "none", "dimensions_of_bonding": 3, "is_polar": false, "nearest_neighbours_Å": {"Pd–Zn": 2.54, "Ca–Pd": 2.9}, "neighbours": {"Ca1": "8 Pd (2 at 3.04, 4 at 3.15 and 2 at 3.40 Å) and 6 Zn (2 at 3.50 and 4 at 3.59 Å)", "Ca2": "6 Pd at 2.90 to 3.11 Å, 4 Zn (1 at 3.21, 1 at 3.36 and 2 at 3.39 Å) and 3 Ca (1 at 3.45 and 2 at 3.73 Å)", "Pd1": "2 Zn at 2.57 Å, 2 Pd at 2.75 and 2.78 Å and 6 Ca at 2.98 to 3.40 Å", "Pd2": "3 Zn (2 at 2.54 and 1 at 2.62 Å), 3 Pd (2 at 2.72 and 1 at 2.78 Å) and 4 Ca (1 at 2.90, 1 at 3.04 and 2 at 3.15 Å)", "Zn": "5 Pd (2 at 2.54, 2 at 2.57 and 1 at 2.62 Å) and 7 Ca at 3.21 to 3.59 Å [distorted icosahedron]"}, "lowest_mixture_of_other_formulas": [{"formula": "Ca2Pd3Zn", "space_group": "R-3m", "share_of_atoms": 0.533, "formation_energy_eV_per_atom": -0.733, "structure_is_from": "Alexandria"}, {"formula": "Ca2Pd2Zn", "space_group": "Immm", "share_of_atoms": 0.333, "formation_energy_eV_per_atom": -0.701, "structure_is_by_analogy": true}, {"formula": "CaPd2Zn3", "space_group": "P6/mmm", "share_of_atoms": 0.133, "formation_energy_eV_per_atom": -0.596, "structure_is_by_analogy": true}], "energy_above_that_mixture_meV_per_atom": 37}, "notes_on_the_results": {"notes": ["No lower state came from starting with parallel spins."]}, "run_times": {"relaxation_and_ground_state": ["The learned potential PET-MAD, first guess at the structure, which DFT may not use (9 atoms): 12 s on 4 vCPUs (AMD EPYC).", "r²SCAN single point, 2 runs (9 atoms): 12 s (200 k-points, light settings) and 14 s (60 k-points, spin-polarised) on 4 vCPUs (AMD EPYC).", "r²SCAN single point, 3 runs (9 atoms): from 9 s (200 k-points, spin-polarised, light settings) to 10 s (480 k-points) on 16 vCPUs (AMD EPYC), summing to 29 s.", "r²SCAN relaxation, 2 runs (9 atoms): 12 s (225 k-points, 5 steps) and 17 s (480 k-points, 4 steps) on 16 vCPUs (AMD EPYC).", "r²SCAN single point with band energies (9 atoms, 240 k-points, bands at 347 k-points): 21 s on 16 vCPUs (AMD EPYC).", "Together these used 24 vCPU-minutes."]}}